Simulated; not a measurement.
{"formula": "RbTiI3", "space_group": "C2/m", "property": "band gap", "method": {"name": "HSE06, without phonons or spin–orbit coupling, but for the values that name the coupling", "program": "dft", "known_error": "In our tests on 44 magnetic insulators of 3d metals, HSE06 missed the measured gap, mostly an edge of absorption, by 0.7 eV on average, and was usually too wide."}, "notes": ["Whether the gap is direct is judged in the zone of the magnetic cell, which is twice as large as the crystal's primitive cell and folds its bands.", "HSE06 can hold up moments and open a false gap in a compound that is really a metal, as many with one d electron or a mixed valence are.", "That is with the moments along c, and is only an estimate, since a magnet's band edges may be other states in the two methods.", "The remaining notes are on the crystal's structure and ground state.", "r²SCAN+U+rVV10 can choose the wrong magnetic order, or give one to a crystal that really has none.", "With a U, an order of the d orbitals can distort a crystal far more than it really does."], "caution": "The crystal's structure or ground state is in some doubt; see the notes after the results.", "structure": {"cell": {"a": 13.856, "b": 8.076, "c": 7.084, "beta": 99.97}, "sites": [["Rb", "4i", 0.3396, 0, 0.2645], ["Ti", "2a", 0, 0, 0], ["Ti", "2c", 0, 0, 0.5], ["I", "4i", 0.1705, 0, 0.8106], ["I", "8j", 0.086, 0.2498, 0.2818]], "relaxed_in": "r²SCAN+U+rVV10 (U = 1.4 eV on Ti)", "starting_structure": "a calculated one from the Alexandria database"}, "values": {"band_gap_eV": 2.42, "gap_type": "indirect", "least_direct_gap_eV": 2.48, "band_gap_with_spin_orbit_eV": 2.41, "sizes_of_the_largest_moments_within_atomic_spheres_μB": {"Ti": 1.71}}, "ground_state": {"method": "r²SCAN+U+rVV10", "program": "dft", "energy_above_hull_meV_per_atom": 5, "band_gap_eV": 1.95, "band_gap_with_spin_orbit_eV": 1.94, "magnetic_order": "antiferromagnetic", "kind_of_order_is_decided_in_this_method": false}, "notes_on_the_results": {"notes": ["The gap with spin–orbit coupling is HSE06's, less the 0.01 eV that the coupling takes from the gap in r²SCAN+U+rVV10 on this structure.", "The remaining notes are on the crystal's structure and ground state.", "The crystal's relaxation began in space group P6_3/mmc with 10 atoms in the primitive cell, and didn't keep that symmetry.", "The magnetic order is undecided, since the lowest states are too close to rank with confidence.", "The gap depends on the order: in r²SCAN+U+rVV10 and on the same k-points, another state, with a net moment of 2.0 μB per formula unit, has a gap that is 0.13 eV narrower."]}, "run_times": {"this_property": ["HSE06 single point with band energies, 2 runs (20 atoms, 12 k-points, bands at 6 k-points, spin-polarised): 84 s to 2.2 min each on 32 vCPUs (Intel Xeon).", "PBEsol+U single point, 2 runs (20 atoms, 4 k-points, spin-polarised): 15 to 31 s each on 4 vCPUs (Intel Xeon).", "PBEsol+U search for the lowest filling of the orbitals (20 atoms, 4 k-points, spin-polarised, light settings): 6.6 min on 4 vCPUs (Intel Xeon).", "Together these used 2.4 vCPU-hours."]}}